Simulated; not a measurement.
{"formula": "C24H28EuLiN8S4", "space_group": "C2", "property": "Mössbauer parameters", "of": {"nucleus": "151Eu"}, "method": {"name": "r²SCAN+rVV10", "program": "dft", "known_error": "In our tests its isomer shifts missed 26 measured ones by 1.3 mm/s on average, of a range of 14."}, "notes": ["The parameters are for atoms at rest. Velocities are for the γ ray of 21.54 keV. The coupling is eQVzz, for the ground level's tabulated quadrupole moment Q of +903 mb (Stone, IAEA, INDC(NDS)-0833, 2021).", "The isomer shift is against EuF₃, from the density at the nucleus by a straight line that is fitted to the measured shifts of 26 sites. It spreads the shifts of Eu(II) about half as widely again as they are measured. For Eu(III) it has held only in oxides and a fluoride. Beside Cl and Br, r²SCAN left that ion partly divalent, and its shift 4 mm/s too low. We haven't compared this nucleus's calculated couplings with measured ones.", "Spin–orbit coupling is left out, which can move the gradients at and beside Eu. In our tests it moved some heavy elements' by next to nothing, and Bi's in Bi₂Se₃ by over half.", "The gradients are those of the magnetic state, whose order, uneven filling of the orbitals or slight distortion can give a site a gradient or an asymmetry that the structure's symmetry forbids.", "The remaining notes are on the crystal's structure and ground state.", "r²SCAN puts Eu's filled 4f levels too high, which narrows the gap of a compound of divalent Eu or closes it, and its volume can be 5% too small. It also binds trivalent Eu too weakly, by about 0.6 eV for each Eu atom beyond its usual error, in our test against measurement.", "Beside the open 4f shell of trivalent Ce, Eu or Yb, the gap in r²SCAN+rVV10 usually opens at the 4f levels, and was 4 to 8 times too narrow in our tests on five oxides.", "r²SCAN+rVV10 can choose the wrong magnetic order, or give one to a crystal that really has none."], "caution": "The crystal's structure or ground state is in some doubt; see the notes after the results.", "structure": {"cell": {"a": 14.728, "b": 12.798, "c": 10.484, "beta": 133.79}, "sites": [["Li", "2a", 0, 0, 0], ["Eu", "2b", 0, 0.746, 0.5], ["C", "4c", 0.0278, 0.198, 0.1812], ["C", "4c", 0.0644, 0.3018, 0.2293], ["C", "4c", 0.0859, 0.8381, 0.8574], ["C", "4c", 0.0966, 0.5509, 0.8868], ["C", "4c", 0.1016, 0.167, 0.9059], ["C", "4c", 0.1093, 0.6634, 0.9324], ["C", "4c", 0.15, 0.7988, 0.1228], ["C", "4c", 0.1536, 0.6935, 0.0944], ["C", "4c", 0.1842, 0.3302, 0.3069], ["C", "4c", 0.1906, 0.8325, 0.2916], ["C", "4c", 0.2262, 0.1557, 0.3049], ["C", "4c", 0.2258, 0.441, 0.3451], ["N", "4c", 0.0776, 0.7359, 0.8151], ["N", "4c", 0.1063, 0.1248, 0.2115], ["N", "4c", 0.1106, 0.8716, 0.0013], ["N", "4c", 0.234, 0.7564, 0.651], ["H", "4c", 0.0008, 0.3592, 0.7974], ["H", "4c", 0.0248, 0.5397, 0.7441], ["H", "4c", 0.0736, 0.5062, 0.9501], ["H", "4c", 0.1048, 0.1591, 0.8052], ["H", "4c", 0.1302, 0.092, 0.9729], ["H", "4c", 0.1515, 0.9079, 0.2807], ["H", "4c", 0.1581, 0.4916, 0.327], ["H", "4c", 0.1668, 0.7737, 0.3396], ["H", "4c", 0.1695, 0.227, 0.9989], ["H", "4c", 0.182, 0.9499, 0.5208], ["H", "4c", 0.183, 0.6359, 0.1924], ["H", "4c", 0.1854, 0.5204, 0.9356], ["H", "4c", 0.2072, 0.3423, 0.6088], ["H", "4c", 0.2382, 0.4651, 0.2579], ["S", "4c", 0.0613, 0.9262, 0.7121], ["S", "4c", 0.1601, 0.5665, 0.6263]], "relaxed_in": "r²SCAN+rVV10", "starting_structure": "a measured one from the Crystallography Open Database"}, "values": {"sites": {"Eu": {"isomer_shift_mm_per_s": -1.9, "quadrupole_coupling_mm_per_s": null}}}, "ground_state": {"method": "r²SCAN+rVV10", "program": "dft", "energy_above_hull_meV_per_atom": 172, "magnetic_order": "ferromagnetic", "kind_of_order_is_decided_in_this_method": false}, "notes_on_the_results": {"notes": ["At Eu the calculation gives a quadrupole coupling eQVzz of −4.47 mm/s, from Vzz = −3.56 along a and η = 0.60, with Vzz in 10²¹ V/m².", "No quadrupole coupling is given as a value, since the f shell isn't half full, and this calculation can't be relied on for which of its orbitals are filled.", "No hyperfine field is given, since in our tests at Eu and Gd its contact part was 3 to 8 times the whole measured field.", "The remaining notes are on the crystal's structure and ground state.", "Its volume ends 12% smaller than in the measured structure from which it began, which is beyond the usual error.", "The crystal's relaxation began in space group I-4 with 66 atoms in the primitive cell, and didn't keep that symmetry.", "The crystal's strongest bonds, judged by their lengths, formed separate groups or atoms before its relaxation, and now form a three-dimensional network.", "Its Eu has a moment of about 6 μB, which marks it as trivalent, or nearly so. The real trivalent ion has no moment in its ground state, since its orbital moment, which is left out here, cancels its spin. r²SCAN+rVV10 also puts its one empty majority-spin 4f level at or just above the Fermi level, which closes any real gap or makes it far too narrow.", "The magnetic order is undecided, since the lowest states are too close to rank with confidence. The spins lie 9.8 Å or more apart and hardly couple, so they would be paramagnetic at all but the lowest temperatures."]}, "run_times": {"this_property": ["r²SCAN+rVV10 single point with electric field gradients (66 atoms, 60 k-points, spin-polarised): 1.9 min on 16 vCPUs (AMD EPYC)."]}}